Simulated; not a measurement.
{"formula": "MnSb4Se7", "space_group": "C2/m", "property": "phonon spectrum", "method": {"name": "harmonic phonons by finite displacements in r²SCAN+rVV10", "program": "Our DFT code for the forces and phonopy 4.13 for the interpolation, with our own scripts for the force constants and sums", "known_error": "In our tests of r²SCAN, 11 of 136 crystals with a measured structure had an imaginary mode, and in 7 crystals whose lowest mode was at 20i to 73i cm⁻¹, VASP's lay within 9 cm⁻¹ of it."}, "notes": ["The force constants are from frozen waves at 6 distinct wavevectors, on a superlattice that is at least 8 Å across.", "The LO–TO splitting is from Born charges and ε∞ found by perturbation theory in our DFT code with PBEsol+U, on the crystal as relaxed in PBEsol+U, with a U of 3.9 eV on Mn, so the longitudinal modes and the highest frequency are less sure than the rest.", "The optical frequencies at Γ are without the shift of the longitudinal modes.", "The zone's boundary is listed only where a wave doubles the cell.", "The dispersion's lines are in the reciprocal axes of the conventional cell, and run from Γ up to the wave that doubles the primitive cell. A point with * is interpolated, which is least sure for the lowest branches, and can make a real mode imaginary. At ζ = 0 the longitudinal modes have their shift for that direction. On a superlattice under 10 Å across, a low mode with * can be off by half or more, as one was in our test of HfVGe.", "A negative frequency is an imaginary one.", "Wavevectors q are in the reciprocal axes of the conventional cell.", "The values leave out spin–orbit coupling.", "The remaining notes are on the crystal's structure and ground state.", "A non-collinear magnetic order, of which none was calculated, may be lower.", "Without a U, the gap in r²SCAN+rVV10 of a compound with moments on an open d shell can be several times too narrow.", "With spin–orbit coupling a gap in r²SCAN+rVV10 is usually too narrow, so it needn't be nearer the real one than the gap without.", "r²SCAN+rVV10 can choose the wrong magnetic order, or give one to a crystal that really has none."], "caution": "Some of these results are doubtful; see the notes after them.", "structure": {"cell": {"a": 13.26, "b": 4.017, "c": 12.392, "beta": 105.37}, "sites": [["Mn", "2a", 0, 0, 0], ["Sb", "4i", 0.1244, 0, 0.4365], ["Sb", "4i", 0.3277, 0, 0.1554], ["Se", "2d", 0, 0.5, 0.5], ["Se", "4i", 0.0261, 0, 0.8007], ["Se", "4i", 0.2599, 0, 0.6414], ["Se", "4i", 0.3504, 0, 0.9508]], "relaxed_in": "r²SCAN+rVV10", "starting_structure": "a calculated one, made by putting other elements into a structure from the Materials Project or the Crystallography Open Database and relaxing it with the learned potential PET-OMat"}, "values": {"has_imaginary_modes": true, "most_imaginary_frequency_cm-1": -37, "most_imaginary_at": "Γ", "highest_frequency_cm-1": 233, "optical_frequencies_at_gamma_cm-1": [-37, 12, 22, 38, 38, 45, 64, 72, 75, 76, 81, 87, 98, 103, 109, 113, 115, 119, 124, 137, 137, 140, 145, 146, 160, 162, 169, 181, 188, 191, 200, 212, 227], "highest_longitudinal_frequency_at_gamma_cm-1": 233, "frequencies_at_zone_boundary_cm-1": {"q = (0, 0, 1/2)": [-37, 13, 15, 17, 20, 33, 33, 36, 39, 69, 72, 74, 80, 81, 87, 98, 103, 109, 114, 115, 116, 119, 137, 140, 142, 144, 146, 159, 162, 178, 185, 186, 198, 205, 214, 233], "q = (1/2, 1/2, 1/2)": [-29, 37, 48, 48, 52, 61, 61, 65, 69, 70, 75, 77, 90, 92, 98, 105, 108, 108, 114, 116, 119, 129, 138, 141, 144, 147, 151, 157, 157, 164, 166, 174, 185, 200, 201, 223], "q = (1/2, 1/2, 0)": [-28, 38, 46, 50, 53, 57, 60, 68, 70, 72, 74, 78, 85, 94, 99, 104, 106, 113, 113, 115, 118, 130, 139, 140, 147, 148, 153, 155, 156, 164, 164, 175, 184, 200, 202, 223], "q = (1, 0, 1/2)": [-11, 21, 31, 33, 35, 39, 43, 52, 62, 66, 69, 74, 75, 85, 88, 90, 95, 113, 116, 123, 125, 126, 133, 134, 141, 150, 159, 164, 174, 176, 185, 186, 199, 202, 215, 228], "q = (1, 0, 0)": [-11, 5, 34, 36, 37, 38, 52, 53, 61, 66, 68, 75, 76, 81, 84, 89, 95, 117, 117, 120, 125, 126, 133, 138, 142, 150, 160, 162, 167, 175, 188, 193, 199, 201, 215, 228]}, "dispersion_cm-1": {"(ζ, 0, 0)": {"ζ = 0": [-37, 0, 0, 0, 15, 22, 39, 41, 61, 64, 72, 75, 81, 81, 87, 97, 109, 113, 115, 116, 124, 137, 137, 140, 145, 146, 154, 160, 162, 181, 181, 188, 192, 200, 214, 227], "ζ = 1/2*": [-14, 14, 29, 34, 35, 36, 44, 49, 57, 62, 72, 74, 76, 79, 89, 94, 101, 103, 114, 117, 128, 131, 134, 137, 140, 153, 158, 163, 169, 176, 185, 190, 194, 201, 215, 227], "ζ = 1": [-11, 5, 34, 36, 37, 38, 52, 53, 61, 66, 68, 75, 76, 81, 84, 89, 95, 117, 117, 120, 125, 126, 133, 138, 142, 150, 160, 162, 167, 175, 188, 193, 199, 201, 215, 228]}, "(0, ζ, 0)": {"ζ = 0": [0, 0, 0, 12, 21, 38, 39, 45, 58, 64, 75, 76, 81, 86, 87, 103, 109, 113, 115, 119, 124, 137, 137, 137, 145, 145, 160, 162, 168, 169, 181, 188, 191, 200, 212, 227], "ζ = 1/12*": [-18, 14, 20, 30, 35, 38, 44, 54, 56, 68, 76, 78, 84, 85, 94, 104, 110, 112, 116, 121, 123, 134, 138, 139, 142, 144, 159, 159, 168, 168, 179, 186, 189, 200, 211, 226], "ζ = 1/2*": [15, 31, 47, 49, 56, 57, 63, 68, 69, 74, 78, 84, 87, 92, 95, 96, 103, 111, 112, 121, 123, 129, 135, 136, 146, 148, 148, 154, 158, 161, 174, 179, 181, 200, 201, 223], "ζ = 1": [-11, 5, 34, 36, 37, 38, 52, 53, 61, 66, 68, 75, 76, 81, 84, 89, 95, 117, 117, 120, 125, 126, 133, 138, 142, 150, 160, 162, 167, 175, 188, 193, 199, 201, 215, 228]}, "(0, 0, ζ)": {"ζ = 0": [-37, 0, 0, 0, 13, 22, 39, 44, 45, 64, 72, 75, 80, 81, 87, 97, 103, 109, 113, 115, 120, 124, 137, 137, 140, 145, 146, 160, 162, 181, 181, 188, 200, 203, 213, 232], "ζ = 1/4*": [-37, 9, 10, 16, 18, 20, 39, 40, 42, 67, 72, 74, 81, 81, 87, 98, 103, 109, 113, 115, 118, 121, 137, 140, 140, 144, 146, 159, 162, 179, 183, 187, 199, 204, 213, 233], "ζ = 1/2": [-37, 13, 15, 17, 20, 33, 33, 36, 39, 69, 72, 74, 80, 81, 87, 98, 103, 109, 114, 115, 116, 119, 137, 140, 142, 144, 146, 159, 162, 178, 185, 186, 198, 205, 214, 233]}}, "density_of_states": {"bin_width_cm-1": 20, "percent_of_modes": [1, 7, 10, 12, 10, 13, 12, 12, 8, 6, 4, 3], "percent_imaginary": 0.7}, "mean_frequency_cm-1": null, "zero_point_energy_meV_per_atom": null, "vibrational_entropy_J_per_K_mol_atoms": null, "isochoric_heat_capacity_J_per_K_mol_atoms": null}, "ground_state": {"method": "r²SCAN+rVV10", "program": "our DFT code", "energy_above_hull_meV_per_atom": 14, "magnetic_order": "antiferromagnetic"}, "notes_on_the_results": {"notes": ["There are imaginary modes at 6 of the 6 wavevectors that were calculated. The lowest calculated mode is 37i cm⁻¹ at Γ. It has 55% of its kinetic energy on Se and 45% on Sb, and moves the atoms mostly along b. Se moves furthest. So the crystal would distort at 0 K, unless zero-point motion prevents it. Heat can make such a structure stable, which harmonic phonons can't show.", "The sums over the modes don't count as values, since they need every mode to be real. With every imaginary mode, which is 0.7% of all, taken as a real one of the same size, the sums over the zone give a mean frequency of 114 cm⁻¹, a zero-point energy of 21.2 meV per atom, and at 298 K an entropy of 44.0 and a heat capacity of 24.2 J/(K·mol of atoms). The lowest gap in the spectrum runs from 216 to 222 cm⁻¹.", "The forces are those of its calculated antiferromagnetic order at 0 K.", "The remaining notes are on the crystal's structure and ground state.", "The ground state's band edges weren't searched for again with spin–orbit coupling, so its gap with that may be too wide."]}, "run_times": {"this_property": ["Our DFT code, r²SCAN+rVV10 single point, 109 runs (spin-polarised): from 44 s (24 atoms, 100 k-points) to 4.6 min (48 atoms, 50 k-points) on 16 vCPUs (AMD EPYC), summing to 4.0 h.", "Our DFT code, PBEsol+U single point, 6 runs (24 atoms, spin-polarised): from 12 s (10 k-points, light settings) to 1.9 min (60 k-points) on 4 vCPUs, summing to 3.9 min.", "Our DFT code, PBEsol+U search for the lowest filling of the orbitals, 2 runs (24 atoms, 10 k-points, spin-polarised, light settings): 29 to 39 s each on 4 vCPUs (AMD EPYC 9R45).", "Our DFT code, PBEsol+U relaxation (24 atoms, 40 k-points, spin-polarised, 9 steps): 2.2 min on 4 vCPUs (Intel Xeon 6975P-C).", "Our DFT code, PBEsol+U single point with band energies, 4 runs (24 atoms, 60 k-points, spin-polarised): from 1.8 min (bands at 15 k-points) to 2.6 min (bands at 41 k-points) on 4 vCPUs (Intel Xeon), summing to 9.0 min.", "Our DFT code, PBEsol+U DFPT permittivity and Born charges with their ground state (24 atoms, 60 k-points, further k-points of its own for the field's response, spin-polarised): 13 min on 16 vCPUs (AMD EPYC).", "phonopy, phonon spectrum and thermal properties from given force constants (12 atoms): 4 s on 4 vCPUs (AMD EPYC).", "phonopy, phonon density of states from given force constants (12 atoms): 3 s on 4 vCPUs (AMD EPYC).", "phonopy, phonon dispersion from given force constants (12 atoms): 2 s on 4 vCPUs (AMD EPYC).", "Together these used 68 vCPU-hours."]}}